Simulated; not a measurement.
{"formula": "Ag5Sn", "space_group": "C2", "property": "optical response and colour of a metal", "method": {"name": "r²SCAN", "program": "dft", "known_error": "In our tests on 21 metals, its reflectance near 633 nm missed the measured one by 4 percentage points in the median, but by 19 to 28 in copper, TiN and AuAl₂, and in an earlier test by 38 in VN."}, "notes": ["The spectrum is that of independent particles, without local fields or spin–orbit coupling. The free electrons' damping isn't calculated, but taken as 0.1 eV. The transitions between bands are smeared by 0.1 eV, and their lifetimes, which would smooth peaks and dips, are left out.", "A reflectance is a flat surface's at normal incidence, and the colour is that of its mirror reflection in daylight. They and ε are means over polarisations. The film is free-standing and has that mean ε, and the sunlight is AM1.5G. The sphere is far smaller than the wavelength, and a value for a range is a mean over photon energy.", "r²SCAN puts the filled d bands of Ag too high, so any transitions from them begin too low, in a true metal by some tenths of an eV.", "The lowest plasmon is taken as the first energy at which ε₁ rises through zero with an ε₂ under 2, or under 5 if that zero is sharp.", "The remaining notes are on the crystal's structure and ground state.", "r²SCAN puts grey tin, the reference for Sn, about 0.1 eV per atom too far below white tin, the metal (against the real difference in Mehl et al., arXiv:2010.07168). So a metal's formation energy can be about 0.1 eV too high for each Sn atom, as our fit to measured intermetallics also finds, with a wide scatter. That changes its energy above the hull only where elemental Sn is a competing phase."], "values": {"unscreened_plasma_energy_of_free_electrons_eV": 6.29, "least_unscreened_plasma_energy_over_polarisations_eV": 6.22, "polarisation_of_plasmon_and_onset": "none, as they are those of the mean ε", "lowest_plasmon_eV": null, "interband_onset_eV": null, "reflectance_percent": {"450 nm": 73, "550 nm": 74, "633 nm": 77, "650 nm": 78}, "permittivity_at_633_nm": {"ε1": -18, "ε2": 14}, "interband_ε2": {"0.5 eV": 62, "0.75 eV": 92, "1 eV": 59, "1.25 eV": 34, "1.5 eV": 26, "2 eV": 13, "3 eV": 5.0, "5 eV": 4.1}, "plasmonic_quality_−ε1/ε2_at_633_nm": 1.3, "colour_CIELAB": {"L*": 89, "a*": 1, "b*": 1, "C*": 2}, "sunlight_absorbed_by_an_opaque_piece_percent": 22, "daylight_through_a_10_nm_film_percent": 27, "width_of_hyperbolic_range_eV": 0.0, "absorption_of_a_small_sphere_in_water_um2_per_um3": {"400 to 700 nm": 18, "700 to 1350 nm": 2.4}, "mean_interband_ε2_from_800_to_2500_nm": 56}, "structure": {"cell": {"a": 8.908, "b": 5.112, "c": 5.653, "beta": 121.75}, "sites": [["Ag", "2a", 0, 0, 0], ["Ag", "4c", 0.1654, 0.5034, 1.0002], ["Ag", "4c", 0.1664, 0.6673, 0.4993], ["Sn", "2b", 0, 0.167, 0.5]], "relaxed_in": "r²SCAN", "starting_structure": "a calculated one from the Alexandria database"}, "ground_state": {"method": "r²SCAN", "program": "dft", "energy_above_hull_meV_per_atom": 15, "magnetic_order": "none"}, "notes_on_the_results": {"notes": ["The free electrons' plasma energy is 6.29 eV (6.4 perpendicular to the ab plane, 6.3 along a and 6.2 along b). The mean ε₁ first rises through zero at 7.58 eV, but with an ε₂ of 2.1 that is too damped to count as a plasmon. With such a loss a zero counts only if its width is under a fifth of its energy, and this one's width is 5.53 eV. The mean ε has no plasmon up to 21 eV.", "Up to 8 eV, the mean ε₂ of the transitions between bands has a local peak of 92 at 0.7 eV. It is already over 1 at 0.3 eV, the lowest energy that is looked at, so no onset is given.", "At 633 nm, depending on the polarisation, the reflectance runs from 75 to 78%, a contrast of 3 points.", "The absorption of a small sphere of it in water has no strong, clear peak between 0.5 and 5 eV, but rises to 109 μm² per μm³ by 5 eV. The sphere's plasmon needs ε₁ near −3.5 and a small ε₂.", "The remaining notes are on the crystal's structure and ground state.", "The crystal's structure is within 0.1 Å of space group R32."]}, "run_times": {"this_property": ["r²SCAN single point with independent-particle optics (6 atoms, 560 k-points, 33 empty bands, k·p interpolation between the k-points): 97 min on 4 vCPUs (AMD EPYC)."]}}